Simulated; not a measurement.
{"formula": "Sb4Se3S3", "space_group": "Pmc2_1", "property": "vacancy", "of": {"defect": "Se vacancy", "site": ["Se", "2a", 0, 0.3815, 0.5285], "charge": 0}, "method": {"name": "r²SCAN+rVV10 supercell, relaxed in a fixed cell", "program": "dft", "known_error": "In 25 pure metals the vacancy's energy was 0.3 eV from the measured one on average and up to 1.1 eV off, and five vacancies other than O's in compounds with a gap were 0.2 to 1.1 eV too low; no alloy or metallic compound was checked, and of magnetic compounds only two oxides, whose O vacancies were 0.3 and 0.9 eV too high."}, "notes": ["It is in a supercell of 60 atoms that repeats every 11.4 Å.", "In the compound the chemical potential of Se is at most its element's, and wherever it is lower, the vacancy costs less by as much.", "Only the neutral defect was calculated, though in a crystal with a gap a charged one may cost less.", "An element's sites are numbered in the order in which the structure lists them.", "The values leave out spin–orbit coupling.", "The remaining notes are on the crystal's structure and ground state.", "Without spin–orbit coupling, a narrow gap in r²SCAN+rVV10 of a compound of Sb, Te, Hg or Tl can be too wide as well as too narrow."], "structure": {"cell": {"a": 3.913, "b": 11.407, "c": 11.611}, "sites": [["Sb", "2a", 0, 0.0885, 0], ["Sb", "2a", 0, 0.2937, 0.3222], ["Sb", "2b", 0.5, 0.2098, 0.6225], ["Sb", "2b", 0.5, 0.4212, 0.9395], ["Se", "2a", 0, 0.049, 0.6869], ["Se", "2a", 0, 0.3815, 0.5285], ["Se", "2b", 0.5, 0.1233, 0.4152], ["S", "2a", 0, 0.3099, 0.8472], ["S", "2b", 0.5, 0.1968, 0.0932], ["S", "2b", 0.5, 0.4454, 0.2651]], "relaxed_in": "r²SCAN+rVV10", "starting_structure": "a calculated one from the Materials Project"}, "values": {"formation_energy_with_its_atom_put_in_its_element_eV": 1.62, "the_same_with_no_atom_moved_eV": 1.96, "element_as": "trigonal Se (space group P3_121)", "change_of_net_moment_muB": 0.0}, "ground_state": {"method": "r²SCAN+rVV10", "program": "dft", "energy_above_hull_meV_per_atom": 7, "magnetic_order": "none"}, "notes_on_the_results": {"notes": ["Of the sites that DFT relaxed, the cheapest is Se2. The energy with no atom moved is rough, since it adds the gain by relaxing as found on the relaxation's coarser k-points.", "Relaxing moves the nearest atoms: 3 Sb by between 0.31 Å inwards and 0.10 Å outwards. The distances that shorten by 0.4 Å or more, to under 3.6 Å, are 2 Sb–Sb from 4.03 to 3.55 Å.", "The crystal's gap in r²SCAN+rVV10 is 1.15 eV, and the vacancy leaves no level deep in it, and no free electrons or holes. Its filled levels lie up to about 0.2 eV above the valence band, so any electrons that it frees lie there or lower.", "The final run's finer k-points lowered the vacancy's energy by 0.08 eV, which is included. A learned potential (PET-OMat) gave DFT its first guesses. It also pushed the atoms around this vacancy to look for other minima, and the lowest that it reached in that way led DFT to a higher form. From the undistorted crystal, DFT reached the same energy. Also relaxed: Se2 from a pushed guess, 0.05 eV higher (its largest move is Sb's 0.54 Å and its shortest new contact is Sb–Sb at 3.26 Å); Se3 from its first guess, 0.06 eV higher (its largest move is Sb's 0.45 Å and its highest filled level lies about 0.3 eV above the valence band); Se3 from a pushed guess, 0.06 eV higher (its largest move is Sb's 0.68 Å and its shortest new contact is Sb–Sb at 3.16 Å); Se1 from a pushed guess, 0.13 eV higher; Se1 from its first guess, 0.21 eV higher."]}, "run_times": {"this_property": ["The learned potential PET-OMat, relaxations of a supercell with a vacancy (59 atoms, 3 defect positions): 51 s on 16 vCPUs (AMD EPYC).", "r²SCAN+rVV10 relaxation in a fixed cell, 10 runs (4 k-points): from 34 s (59 atoms, 6 steps) to 56 s (59 atoms, 11 steps) on 16 vCPUs (AMD EPYC), summing to 7.6 min.", "r²SCAN+rVV10 single point, 28 runs: from 15 s (59 atoms, 4 k-points) to 1.9 min (59 atoms, 3×3×3 k-mesh) on 16 vCPUs (AMD EPYC), summing to 20 min.", "Together these used 7.7 vCPU-hours.", "Its runs, timed or not, include those on the perfect crystal, but not any shared ones behind its element's energy."]}}